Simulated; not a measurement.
{"formula": "SrCa2Al9", "space_group": "R-3m", "property": "plasma frequency and Fermi velocity", "method": {"name": "r²SCAN", "program": "The DFT code and BoltzTraP2 26.3.1", "known_error": "In our tests on 28 metals, its plasma frequencies missed the measured ones by 13% in the median and were mostly too high, most of all in the magnets Fe and FeSn, at 1.7 and 2.6 times the measured."}, "notes": ["BoltzTraP2 interpolated the bands from 1794 irreducible k-points. The sums over the Fermi surface are at 300 K, without spin–orbit coupling. The plasma frequency is Drude's, unscreened. All electrons are taken to have one mean free path λ, which isn't calculated. Correlations that make electrons heavier are left out."], "structure": {"cell": {"a": 5.699, "c": 26.63}, "sites": [["Sr", "3a", 0, 0, 0], ["Ca", "6c", 0, 0, 0.1424], ["Al", "3b", 0, 0, 0.5], ["Al", "6c", 0, 0, 0.3355], ["Al", "18h", 0.1634, 0.8366, 0.2506]], "relaxed_in": "r²SCAN", "starting_structure": "a calculated one from the Alexandria database"}, "values": {"plasma_frequency_eV": 4.2, "rms_fermi_velocity_1e5_m_per_s": 5.61, "resistivity_times_mean_free_path_1e-16_ohm_m2": 16.8, "lowest_plasma_frequency_eV": 4.18, "highest_plasma_frequency_eV": 4.22, "resistivity_times_mean_free_path_along_best_axis_1e-16_ohm_m2": 16.8, "resistivity_times_mean_free_path_along_worst_axis_1e-16_ohm_m2": 16.9}, "ground_state": {"method": "r²SCAN", "program": "dft", "energy_above_hull_meV_per_atom": 22, "magnetic_order": "none"}, "notes_on_the_results": {"notes": ["The plasma frequency is 4.22 eV in the ab plane and 4.18 along c, with a root mean square of 4.20. On their own k-mesh, these sums have 0.45 states per eV and atom at the Fermi level.", "The resistivity times λ is 16.9 × 10⁻¹⁶ Ω m² in the ab plane and 16.8 along c, with a harmonic mean of 16.8."]}, "run_times": {"this_property": ["r²SCAN single point with band energies (12 atoms, 196 k-points, bands at 40 k-points): 14 s on 4 vCPUs (AMD EPYC).", "r²SCAN single point with band energies, 8 runs (12 atoms, 196 k-points): from 8 s (bands at 98 k-points) to 30 s (bands at 1,794 k-points) on 16 vCPUs (AMD EPYC), summing to 1.8 min.", "BoltzTraP2, band interpolation and Boltzmann transport, 5 runs (12 atoms, 7 bands): from 4 s (40 irreducible k-points) to 19 s (1,794 irreducible k-points) on 4 vCPUs (Intel Xeon), summing to 42 s.", "Together these used 33 vCPU-minutes."]}}